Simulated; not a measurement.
{"step": "Hf(NH2)Cl2* → Hf(HCl)(NH)Cl*", "face": "HfN(100)", "about": "Part of a network of reactions for the thermal atomic layer deposition of HfN on itself. The slab was cut from the crystal at rev-vdW-DF2's lattice (a = 4.529 Å), and is 6.9 Å thick, with its lowest 50% of atoms held and Hf and N outermost. In rev-vdW-DF2 it had the lowest surface energy of 6 endings with the film's own formula, of 6 low-index faces that aren't polar, each in its smallest cell. In rev-vdW-DF2's tests of this slab with Cl, CO and an adatom, a finer k-mesh than the energies' moved an energy of adsorption by up to 0.02 eV (1.1%), a wider cell (where the site was the same) by 0.01 eV (0.6%), and more held layers by 0.07 eV (3.0%), where the percentages are of those energies' mean size. Its low work function can bring the program's warning of density in the vacuum, but 7.5 Å more vacuum moved the energies of NH₃, NH₂ and Br by at most 0.001 eV (0.1% of their binding). Vibrations are taken on a rigid slab, so by the reduced mass the stretch of a bond to one of its N, other than H's, can be a quarter or more too low.", "method": "Plane-wave PAW DFT in our DFT code. rev-vdW-DF2 made the structures and vibrations, from starts that learned potentials proposed, and r²SCAN+rVV10, optB88-vdW and RPBE are single points on those structures. optB88-vdW is close kin to rev-vdW-DF2, so their agreement shows little, and RPBE has no dispersion, so it binds large fragments too weakly. A star marks what is adsorbed. Each fragment is alone in its cell on a clean face, where a film that grows is crowded and rough. Energies are electronic, with no zero-point energy unless they say so. The slab is Hf40N40, with its lowest 40 atoms held, in a cell of 1.03 nm² by 25 Å, with a dipole correction. Its k-mesh is 2×2 shifted for structures and 3×3 for energies, which are extrapolated from a Gaussian smearing of 0.2 eV. Each energy had a search for lower electronic states. rev-vdW-DF2's also tested for a magnet, and the other methods have spin only where it found one. Wavenumbers are with the slab held still, so by the reduced mass the stretch of a bond to one of its atoms is too low, by up to about half where that atom is much the lighter. Reactants and products are each at their lowest found, and apart, from runs that aren't among those timed here. Atoms count as bonded within 1.22 times the sum of their covalent radii plus 0.1 Å, and hollows of different stacking aren't told apart.", "search": "The learned potential PET-MAD began 36 scans and 80 guesses with the bonds half made, and refined the lowest, which it also tried at 24 other places. Another learned potential climbed from 32 copies of the lowest tops. DFT tried 1 of the lowest paths, and a lower one may exist. Moves between sites and conformers are taken to be faster than the step. One calculator jumped between all these structures, which is the likely cause of any warning on its trajectory's energy.", "known_errors": ["Against 15 barriers of small molecules on Ru, Rh, Ir and NiAl, derived from measurements (three are those of functionals that match molecular beams, one of them RPBE), the mean absolute error was 0.41 eV (46% of the mean size) in rev-vdW-DF2, 0.50 (55%) in r²SCAN+rVV10, 0.35 (39%) in optB88-vdW and 0.16 (18%) in RPBE. On average rev-vdW-DF2 put the 7 from the gas 0.56 eV (77%) too low, the 5 splittings on the surface 0.29 eV (31%) too low and the 3 recombinations 0.28 eV (22%) too high. In rev-vdW-DF2, 29 differences between them of over 0.2 eV (0.87 on average) were 58% off, and 86% had the right sign. So rev-vdW-DF2 missed our pass mark (0.2 eV and 25%, with differences under 50% off and 85% right in sign). RPBE met it. Trends between faces are barely tested. No measured case had a halogen, a precursor or a large ligand, or was on Mo or a silicide.", "In all 26 whole reactions that were checked against tabulated enthalpies (of metal halides, carbonyls and RuO₄), all four methods put the way from the gaseous precursor to the film too far uphill, by a mean 1.6 to 1.9 eV a molecule (47% to 57% of the mean size). Their spread doesn't show this error, and how it's shared among the steps is unknown.", "A random 162 steps were searched again on PET-MAD alone, about three times as hard and from another seed. In rev-vdW-DF2 its top was over 0.1 eV lower (about 14% of a typical barrier) in 24, and that much higher in 11. Only 10 of the lower ones were converged saddles that lead to the products, and those were at most 0.5 eV lower.", "As a test of the program alone, VASP made r²SCAN+rVV10 single points on the same structures for 1099 steps of smaller fragments without spin. Its barriers differed from our DFT code's by a mean 0.004 eV (0.6% of their mean size), and by at most 0.03."], "outcome": "On the lowest proposed path DFT couldn't converge this step's saddle, so the barrier is only an estimate, which may be too high or too low. The top is no stationary point: DFT relaxed it with its reacting coordinates held where PET-MAD's path was highest, and with springs on any other bond within the adsorbate that was about to part. ", "reaction_energy_eV": {"rev-vdW-DF2": 2.15, "r²SCAN+rVV10": 2.33, "optB88-vdW": 2.15, "RPBE": 1.9, "range": "0.43 eV, 20% of their mean size (0.18 eV without RPBE)", "signs": "agree"}, "in_rev-vdW-DF2": {"apart": {"Hf(NH2)Cl2*": "Hf to 4 Hf and 1 N; Cl to 1 Hf (×2); N to 1 Hf", "Hf(HCl)(NH)Cl*": "Hf to 4 Hf and 1 N; Cl to 1 Hf; N to 1 Hf"}, "at_the_top": {"bonds_to_the_slab_Å": {"Hf1–N(s)": [2.09], "Hf1–Hf(s)": [3.06, 3.16, 3.2, 3.2], "Cl2–Hf(s)": [2.66], "N4–Hf(s)": [2.11]}, "own_bonds_Å": {"Hf1–Cl2": 2.55, "Hf1–Cl3": 2.93, "Hf1–N4": 2.0, "Cl3–H5": 1.29, "N4–H6": 1.02}, "bader_charge_e": -0.6, "bader_charges_e": {"Hf1": 1.3, "Cl2": -0.75, "Cl3": -0.3, "N4": -1.47, "H5": 0.28, "H6": 0.34}, "work_function_eV": {"clean": 2.87, "with_it": 2.98}, "d_band_centre_of_the_bonded_atoms_when_clean_eV": 1.44, "largest_move_of_a_slab_atom_Å": 0.24, "wavenumbers_cm-1": "273i 113i 46 57 74 84 92 125 162 163 173 255 429 457 582 625 2768 3432", "structure_Å": "Hf1 0.00 0.00 2.10; Cl2 2.25 -1.09 2.61; Cl3 -0.24 -0.21 5.02; N4 -1.76 0.94 2.17; H5 -1.05 -1.21 4.94; H6 -2.39 1.30 2.89; Hf(s) 1.10 2.10 -0.05; Hf(s) 2.13 -1.04 -0.05; Hf(s) -2.05 1.05 0.09; Hf(s) -1.00 -2.09 -0.04; N(s) 0.03 0.01 0.02"}}, "run_times": ["a search for a fragment's poses with the learned potential PET-MAD (86 atoms): 323 s on 16 vCPUs (AMD EPYC).", "a search for a step's saddles with the learned potential PET-MAD (86 atoms): 2,497 s on 16 vCPUs (AMD EPYC).", "rev-vdW-DF2 search for a saddle and its ends in our DFT code, with the learned potential PET-MAD choosing the steps (86 atoms): 8,130 s on 16 vCPUs (Intel Xeon).", "rev-vdW-DF2 relaxation of a slab in our DFT code (80 atoms): 41 s on 16 vCPUs (AMD EPYC).", "rev-vdW-DF2 single point on a slab in our DFT code, with a search for lower electronic states, 3 runs (80 to 86 atoms): 50 to 641 s each on 16 vCPUs (AMD EPYC, Intel Xeon).", "r²SCAN+rVV10 single point on a slab in our DFT code, with a search for lower electronic states, 2 runs (80 to 86 atoms): 185 to 258 s each on 16 vCPUs (AMD EPYC).", "optB88-vdW single point on a slab in our DFT code, with a search for lower electronic states, 2 runs (80 to 86 atoms): 68 to 133 s each on 16 vCPUs (AMD EPYC, Intel Xeon).", "RPBE single point on a slab in our DFT code, with a search for lower electronic states, 2 runs (80 to 86 atoms): 60 to 111 s each on 16 vCPUs (AMD EPYC, Intel Xeon).", "searches for saddles and their ends with a learned potential, and not DFT (86 atoms): 34 s on one shared H100.", "rev-vdW-DF2 force constants of an adsorbate by finite differences in our DFT code (86 atoms): 737 s on 16 vCPUs (AMD EPYC)."]}